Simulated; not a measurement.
{"formula": "Sc3AgGa5", "space_group": "P-62m", "property": "relaxed structure and formation energy", "method": {"name": "r²SCAN", "program": "dft", "known_error": "On alloys and other crystals with few anions or none in our tests, it missed measured formation enthalpies by 0.05 eV per atom and volumes by 1.5% on average. Its competing phases and elements may have used one too. Put on one zero, their energies agreed within 0.13 meV per atom in nine of ten, but about one magnetic run in fifty ended in another state."}, "notes": ["A learned potential took the relaxation's first steps, and DFT finished it. No distortion of lower symmetry was looked for, except any that an order of spins or orbitals brings, so the crystal may be unstable against one.", "The hull is built from a list of measured and predicted phases of these elements, in the same method. Most of those were relaxed by a learned potential and then loosely by DFT, which in a few left the potential's cell as it was.", "In our tests the cohesive energies of 22 transition metals missed by 0.4 eV per atom on average, and a compound carries its elements' errors in proportion.", "The states at the Fermi level are averaged over about 0.1 eV.", "A label such as Ga1 counts that element's sites, in the structure's order.", "The formation energy is relative to hcp Sc (ferromagnetic in r²SCAN, unlike the real metal; the moments lower it by about 40 meV per atom), fcc Ag and α-Ga.", "Our list of phases has no other structure of this formula, so none was compared."], "structure": {"cell": {"a": 6.668, "c": 4.158}, "sites": [["Sc", "3f", 0.4294, 0, 0], ["Ag", "1a", 0, 0, 0], ["Ga", "2d", "1/3", "2/3", 0.5], ["Ga", "3g", 0.748, 0, 0.5]], "relaxed_in": "r²SCAN", "before_relaxation": {"source": "a guess, made by putting other elements into another crystal's structure, and relaxing or resizing it with learned potentials", "space_group": "P-62m", "cell": {"a": 6.67, "c": 4.154}, "sites": [["Sc", "3f", 0.4266, 0, 0], ["Ag", "1a", 0, 0, 0], ["Ga", "2d", "1/3", "2/3", 0.5], ["Ga", "3g", 0.749, 0, 0.5]]}}, "values": {"formation_energy_eV_per_atom": -0.583, "energy_above_hull_meV_per_atom": 0, "cohesive_energy_eV_per_atom": 3.82, "band_gap_eV": 0.0, "states_at_fermi_level_per_eV_per_atom": 0.45, "unenhanced_sommerfeld_coefficient_mJ_per_K2_per_mol_of_atoms": 1.06, "density_g_per_cm3": 6.13, "volume_Å3_per_atom": 17.79, "magnetic_order": "none", "dimensions_of_bonding": 3, "is_polar": false, "nearest_neighbours_Å": {"Ga–Ga": 2.54, "Ag–Ga": 2.67, "Sc–Ag": 2.86}, "neighbours": {"Sc": "1 Ag at 2.86 Å, 10 Ga (4 at 2.87, 2 at 2.97 and 4 at 3.25 Å) and 4 Sc at 3.43 Å", "Ag": "6 Ga at 2.67 Å and 3 Sc at 2.86 Å", "Ga1": "3 Ga at 2.54 Å and 6 Sc at 2.87 Å", "Ga2": "4 Ga (2 at 2.54 and 2 at 2.91 Å), 2 Ag at 2.67 Å and 6 Sc (2 at 2.97 and 4 at 3.25 Å)"}, "lowest_mixture_of_other_formulas": [{"formula": "Sc3Ga5", "space_group": "Pnma", "share_of_atoms": 0.889, "formation_energy_eV_per_atom": -0.655, "structure_is_from": "the Materials Project"}, {"formula": "Ag", "share_of_atoms": 0.111}], "energy_above_that_mixture_meV_per_atom": 0}, "notes_on_the_results": {"notes": ["The relaxed crystal is itself among the listed phases, one built by analogy with a form of Lu₃NiGa₅.", "No lower state came from starting with parallel or opposed spins."]}, "run_times": {"relaxation_and_ground_state": ["The learned potential PET-MAD, first guess at the structure, which DFT may not use (9 atoms): 12 s on 4 vCPUs (AMD EPYC).", "r²SCAN single point, 11 runs: from 9 s (9 atoms, 243 k-points, light settings) to 45 s (18 atoms, 135 k-points, spin-polarised, light settings) on 4 vCPUs (AMD EPYC), summing to 3.8 min.", "r²SCAN single point, 3 runs (18 atoms, spin-polarised, light settings): from 25 s (180 k-points) to 61 s (162 k-points) on 16 vCPUs (AMD EPYC), summing to 1.9 min.", "r²SCAN relaxation (9 atoms, 324 k-points, 4 steps): 30 s on 4 vCPUs (AMD EPYC).", "r²SCAN single point with band energies (9 atoms, 360 k-points, bands at 134 k-points): 9 s on 16 vCPUs (AMD EPYC).", "Together these used 51 vCPU-minutes."]}}